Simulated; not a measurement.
{"material": "amorphous SiO₂/largely crystalline HfO₂ with an oxide layer of 75% Y and 25% Eu", "family": "dipole layers between amorphous silica and largely crystalline hafnia", "design": {"dopant": "Y", "codopant": "Eu", "share": 25}, "added_cations_1e14_per_cm2": {"Eu": 1.81, "Y": 5.44}, "method": "Learned potentials made this structure. NEP89 quenched the two films, and PET-MAD relaxed them, and then, with every mass set to 25 u, melted the middle of the stack at 5000 K, held it at 3200 K for 4.5 ps, cooled it to 1400 K in 9 ps and then to 100 K, and relaxed it. r²SCAN in VASP at 420 eV (PAW, Γ point, dipole correction) then relaxed it for up to 12 steps, towards 0.12 eV/Å. Atoms tagged 0 stayed where the potentials put them, and those tagged 2 moved as one body. A threshold shift is the vacuum step of a blank, which is the same stack with a layer of HfO₂, less this stack's. The learned potential is poor for open 4f shells, so it melted Y in place of Eu, and only the DFT relaxation tells the two apart. There Eu is trivalent, with its 4f electrons held in the core, so their levels are left out of the gap. Our DFT code has no PAW file of Eu, Gd or Yb with 4f in the core, so VASP calculated these cells. The undoped ones are our DFT code's.", "check_against_measurements": "This method missed its check: for six elements, differences between mean shifts were 0.32 V off, where 0.25 was allowed and predicting no change gives 0.44. That supports a large change's direction, and not its size. The other quantities are unchecked. No measured shift was compared for Eu. Measured with Y alone, in other stacks: −0.14 V for 0.1 nm of its oxide, and −0.22 V for 0.7 nm (Zheng et al., IEEE Transactions on Electron Devices, 2022).", "limits": "There is no silicon channel, gate metal or fixed charge, and the layer was put at the interface by hand. The potentials have no explicit long-range electrostatics. PET-MAD's energies favour large dipoles more than r²SCAN's do, so it probably exaggerates differences between layers. The slab's free faces can set its gap. The melt's height is fixed by an assumed volume for each oxide, which the added thickness mostly repeats.", "note": "This is one small glass. Its step scatters from glass to glass by 0.6 to 1.2 V, depending on the layer, so only the mean of many is a prediction. A state's shares are of its weight inside VASP's PAW spheres, and another division would give other shares.", "zero_of_the_shifts": "The blank only adds HfO₂ to HfO₂, which should shift nothing, yet its vacuum step lies 0.26 ± 0.05 V from that of the stack with no layer, for an unknown cause. So the zero of these shifts is unsure by about that much, and those from the blank were mostly more negative than the measured ones.", "threshold_shift_of_all_cells_V": {"mean": -0.601, "standard_error": 0.073, "cells": 128, "mean_from_the_stack_with_no_layer": -0.336}, "r2SCAN": {"vacuum_step_hafnia_less_silica_eV": -0.132, "slab_gap_eV": 4.056, "highest_filled_state_shares": {"Si": 0.0, "O": 0.95, "Hf": 0.05, "Y": 0.0, "Eu": 0.0}, "lowest_empty_state_shares": {"Si": 0.07, "O": 0.29, "Hf": 0.29, "Y": 0.25, "Eu": 0.11}, "threshold_shift_V": -1.785, "largest_force_left_eV_per_angstrom": 0.119, "dopants": {"Eu": {"effective_coordination_number": 5.84, "oxygen_bond_angstrom": 2.334, "share_of_its_oxygens_on_Si": 0.38, "share_of_its_oxygens_on_Hf": 0.69}, "Y": {"effective_coordination_number": 5.04, "oxygen_bond_angstrom": 2.263, "share_of_its_oxygens_on_Si": 0.36, "share_of_its_oxygens_on_Hf": 0.64}}, "Si_O_Si_bridges": 43, "oxygens_on_one_Si": 10, "O_O_bonds": 0}, "structure_from_the_learned_potentials": {"cell_angstrom": [10.5, 10.5, 29.0], "elements": "Si Si O O Si O Si O O O O O Si O O O Si O O O O Si O O Si O O O O O Si O O O O O O Si O O Si O O O Si O O O O O O Si O Si O O O Si O Si Si O Si Si Si Si Si O Si O Si O O O O Hf O Hf O O Hf O O Hf Hf Hf O Hf Hf O Hf O O O O O O O O Hf Hf O O O Hf Hf O Hf O O O O O Hf O O Hf Hf O O O Hf O O O O O Hf O O O Hf Hf O O O O Hf Hf Hf O O O O Y Y O O O Y O O O Y Y O O Eu O O Eu O Y O", "tags": "11101100101010010100111100111001100011101110011100100000011110100000011022212222111112112111122221212221221222112112221111211121112221221121212111111111111111111111", "positions_angstrom": [[9.85, 8.269, 11.371], [0.819, 6.498, 13.359], [9.37, 7.804, 9.899], [8.092, 8.083, 7.66], [0.057, 2.334, 8.929], [7.52, 8.194, 14.875], [3.524, 4.917, 7.686], [3.116, 3.634, 6.742], [2.588, 0.52, 10.248], [4.098, 6.416, 5.194], [3.322, 4.608, 9.286], [0.769, 2.7, 5.765], [1.066, 0.466, 10.795], [2.774, 8.664, 6.164], [2.64, 6.227, 7.327], [7.641, 1.93, 9.637], [5.498, 5.743, 5.826], [9.941, 3.069, 10.277], [1.29, 6.825, 5.238], [4.812, 10.078, 5.758], [4.969, 10.346, 10.759], [5.473, 6.836, 11.601], [1.672, 5.244, 12.9], [1.137, 1.349, 12.141], [6.309, 0.128, 5.952], [5.06, 5.32, 7.333], [4.488, 8.087, 11.784], [6.421, 6.702, 10.279], [5.794, 4.25, 9.644], [6.863, 2.955, 7.396], [2.055, 2.389, 6.721], [5.006, 1.691, 9.024], [3.721, 10.254, 13.249], [10.346, 6.828, 7.579], [1.585, 2.335, 8.279], [8.13, 5.674, 8.673], [10.242, 3.583, 14.454], [8.393, 2.828, 10.809], [8.372, 2.046, 15.734], [6.619, 6.899, 5.77], [9.054, 4.703, 14.625], [0.055, 0.804, 9.548], [8.612, 8.703, 12.388], [3.594, 10.123, 8.193], [2.75, 7.057, 5.933], [3.542, 5.801, 18.036], [6.571, 6.915, 12.795], [7.993, 2.136, 12.216], [6.418, 1.572, 5.193], [9.166, 7.465, 5.338], [7.836, 4.38, 10.966], [3.431, 10.082, 6.587], [10.021, 4.987, 5.828], [7.791, 7.989, 6.053], [2.642, 0.963, 6.223], [6.151, 4.342, 5.219], [6.517, 0.387, 7.537], [4.792, 9.65, 12.226], [0.475, 9.495, 11.371], [4.048, 0.447, 9.539], [4.377, 4.264, 10.477], [9.66, 3.036, 7.748], [7.06, 5.264, 9.826], [9.029, 7.041, 8.5], [10.364, 6.546, 5.968], [6.956, 3.012, 5.762], [6.589, 1.735, 8.423], [8.534, 3.008, 5.366], [9.867, 3.431, 6.173], [10.076, 6.061, 14.436], [7.296, 8.264, 13.287], [7.341, 9.453, 5.5], [6.044, 7.341, 23.801], [8.436, 9.09, 21.794], [3.236, 0.34, 23.748], [4.082, 2.046, 19.067], [5.714, 2.091, 21.99], [9.853, 0.337, 22.279], [6.043, 0.341, 23.801], [3.186, 9.092, 21.791], [4.946, 9.226, 19.026], [4.681, 0.406, 20.168], [2.02, 1.505, 19.091], [0.098, 2.242, 18.935], [8.904, 5.496, 19.685], [7.187, 9.09, 23.378], [5.984, 5.311, 17.183], [7.514, 1.374, 19.908], [4.602, 7.341, 22.274], [7.624, 4.512, 13.968], [8.954, 8.979, 19.363], [7.155, 4.792, 19.25], [10.007, 0.337, 14.454], [5.714, 5.59, 21.989], [3.186, 2.092, 21.792], [0.794, 0.337, 23.804], [3.186, 5.594, 21.792], [4.461, 3.861, 20.07], [8.484, 3.842, 23.753], [5.16, 5.513, 19.202], [1.939, 5.588, 23.379], [6.043, 3.842, 23.803], [0.464, 9.089, 21.991], [0.021, 5.593, 18.517], [7.188, 5.59, 23.379], [1.939, 2.088, 23.379], [0.47, 3.348, 17.257], [7.188, 2.09, 23.38], [0.794, 3.839, 23.807], [3.234, 3.84, 23.747], [3.006, 8.695, 18.602], [8.81, 4.962, 16.253], [8.435, 2.092, 21.795], [4.073, 4.828, 16.174], [2.332, 9.847, 15.915], [3.235, 7.341, 23.75], [9.851, 7.338, 22.279], [4.602, 3.842, 22.275], [9.505, 0.48, 20.083], [9.871, 3.787, 20.197], [5.042, 7.381, 20.001], [0.415, 5.351, 16.587], [0.463, 5.589, 21.992], [1.915, 1.771, 14.819], [4.217, 3.008, 17.134], [9.726, 7.32, 20.232], [0.463, 2.089, 21.994], [10.408, 1.902, 15.687], [0.381, 9.096, 18.734], [7.114, 9.989, 19.322], [0.795, 7.338, 23.804], [1.94, 9.087, 23.378], [9.851, 3.838, 22.28], [1.138, 7.201, 16.977], [8.484, 7.341, 23.754], [8.485, 0.339, 23.752], [5.499, 8.569, 17.223], [1.898, 10.27, 17.864], [4.603, 0.342, 22.276], [6.652, 7.221, 16.494], [5.714, 9.091, 21.988], [8.59, 2.281, 18.525], [8.435, 5.593, 21.794], [4.126, 3.634, 14.441], [7.894, 0.808, 13.967], [5.903, 3.43, 13.156], [8.024, 7.578, 18.1], [0.174, 0.817, 17.383], [5.924, 1.662, 14.407], [4.019, 1.371, 15.552], [1.592, 7.789, 14.008], [6.118, 2.14, 18.724], [2.212, 5.262, 15.678], [1.461, 7.194, 19.115], [2.193, 3.241, 13.136], [6.31, 9.578, 12.971], [3.985, 0.44, 17.681], [1.468, 10.154, 13.79], [4.641, 5.452, 11.638], [0.032, 6.996, 12.028], [7.258, 3.343, 17.2], [4.818, 6.631, 15.424], [2.9, 7.685, 15.871], [4.048, 3.091, 11.53]]}, "structure_after_r2SCAN": {"cell_angstrom": [10.5, 10.5, 29.0], "elements": "Si Si O O Si O Si O O O O O Si O O O Si O O O O Si O O Si O O O O O Si O O O O O O Si O O Si O O O Si O O O O O O Si O Si O O O Si O Si Si O Si Si Si Si Si O Si O Si O O O O Hf O Hf O O Hf O O Hf Hf Hf O Hf Hf O Hf O O O O O O O O Hf Hf O O O Hf Hf O Hf O O O O O Hf O O Hf Hf O O O Hf O O O O O Hf O O O Hf Hf O O O O Hf Hf Hf O O O O Y Y O O O Y O O O Y Y O O Eu O O Eu O Y O", "tags": "11101100101010010100111100111001100011101110011100100000011110100000011022212222111112112111122221212221221222112112221111211121112221221121212111111111111111111111", "positions_angstrom": [[10.038, 8.217, 11.276], [1.1, 6.322, 13.088], [9.405, 7.81, 9.857], [8.092, 8.083, 7.66], [0.075, 2.337, 8.915], [7.823, 7.941, 14.7], [3.524, 4.917, 7.686], [3.116, 3.634, 6.742], [2.682, 0.485, 10.268], [4.098, 6.416, 5.194], [3.341, 4.589, 9.276], [0.769, 2.7, 5.765], [1.135, 0.474, 10.748], [2.774, 8.664, 6.164], [2.64, 6.227, 7.327], [7.704, 1.902, 9.576], [5.498, 5.743, 5.826], [9.998, 3.104, 10.243], [1.29, 6.825, 5.238], [4.812, 10.078, 5.758], [5.113, 10.226, 10.638], [5.528, 6.742, 11.555], [1.883, 5.073, 12.518], [1.192, 1.352, 12.078], [6.309, 0.128, 5.952], [5.06, 5.32, 7.333], [4.587, 8.018, 11.795], [6.372, 6.649, 10.165], [5.808, 4.179, 9.574], [6.863, 2.955, 7.396], [2.055, 2.389, 6.721], [5.026, 1.684, 9.023], [4.052, 10.29, 13.162], [10.346, 6.828, 7.579], [1.585, 2.335, 8.279], [8.13, 5.674, 8.673], [10.593, 3.423, 14.323], [8.464, 2.801, 10.736], [8.754, 1.827, 15.441], [6.619, 6.899, 5.77], [9.36, 4.522, 14.417], [0.09, 0.806, 9.521], [8.832, 8.617, 12.316], [3.594, 10.123, 8.193], [2.75, 7.057, 5.933], [3.86, 5.438, 17.766], [6.748, 6.783, 12.625], [8.138, 2.027, 12.105], [6.418, 1.572, 5.193], [9.166, 7.465, 5.338], [7.818, 4.314, 10.921], [3.431, 10.082, 6.587], [10.021, 4.987, 5.828], [7.791, 7.989, 6.053], [2.642, 0.963, 6.223], [6.151, 4.342, 5.219], [6.517, 0.387, 7.537], [5.023, 9.568, 12.127], [0.626, 9.452, 11.241], [4.114, 0.409, 9.531], [4.407, 4.189, 10.449], [9.66, 3.036, 7.748], [7.043, 5.212, 9.772], [9.029, 7.041, 8.5], [10.364, 6.546, 5.968], [6.956, 3.012, 5.762], [6.589, 1.735, 8.423], [8.534, 3.008, 5.366], [9.867, 3.431, 6.173], [10.368, 5.865, 14.156], [7.514, 8.093, 13.145], [7.341, 9.453, 5.5], [6.513, 6.972, 23.376], [8.905, 8.72, 21.368], [3.705, -0.029, 23.323], [4.446, 1.677, 18.779], [6.184, 1.721, 21.565], [10.322, -0.032, 21.854], [6.512, -0.028, 23.376], [3.656, 8.722, 21.366], [5.342, 8.86, 18.652], [5.088, 0.008, 19.794], [2.396, 1.146, 18.774], [0.463, 1.88, 18.665], [9.279, 5.181, 19.254], [7.656, 8.72, 22.953], [6.299, 4.994, 16.92], [7.916, 0.978, 19.545], [5.071, 6.971, 21.849], [7.906, 4.337, 13.808], [9.389, 8.613, 19.028], [7.516, 4.415, 18.942], [10.296, 0.048, 14.281], [6.184, 5.22, 21.564], [3.655, 1.722, 21.367], [1.263, -0.032, 23.379], [3.655, 5.224, 21.367], [4.884, 3.48, 19.715], [8.953, 3.472, 23.328], [5.554, 5.15, 18.9], [2.408, 5.218, 22.954], [6.512, 3.472, 23.378], [0.933, 8.72, 21.566], [0.466, 5.252, 18.193], [7.658, 5.22, 22.954], [2.408, 1.719, 22.954], [0.803, 3.01, 17.012], [7.657, 1.72, 22.954], [1.263, 3.469, 23.382], [3.704, 3.471, 23.322], [3.428, 8.321, 18.146], [9.131, 4.783, 16.043], [8.905, 1.722, 21.37], [4.377, 4.502, 15.936], [2.711, 9.542, 15.636], [3.705, 6.972, 23.325], [10.32, 6.969, 21.854], [5.072, 3.472, 21.85], [9.941, 0.096, 19.707], [10.273, 3.459, 19.795], [5.438, 7.034, 19.624], [0.778, 4.98, 16.272], [0.933, 5.219, 21.567], [2.188, 1.501, 14.683], [4.631, 2.703, 16.901], [10.161, 6.951, 19.844], [0.932, 1.719, 21.569], [10.761, 1.63, 15.484], [0.802, 8.711, 18.372], [7.552, 9.601, 18.915], [1.264, 6.969, 23.379], [2.409, 8.718, 22.953], [10.321, 3.469, 21.855], [1.592, 6.785, 16.61], [8.954, 6.971, 23.328], [8.954, -0.03, 23.326], [5.912, 8.172, 16.883], [2.268, 9.94, 17.568], [5.072, -0.028, 21.851], [7.074, 6.805, 16.24], [6.183, 8.722, 21.563], [8.961, 1.902, 18.188], [8.905, 5.223, 21.369], [4.441, 3.284, 14.252], [8.231, 0.575, 13.776], [6.188, 3.221, 13.001], [8.406, 7.09, 17.854], [0.552, 0.469, 17.09], [6.323, 1.484, 14.33], [4.352, 1.072, 15.271], [1.963, 7.523, 13.773], [6.479, 1.699, 18.436], [2.518, 4.726, 15.297], [1.924, 6.788, 18.76], [2.401, 3.147, 13.147], [6.536, 9.418, 12.834], [4.366, 0.107, 17.366], [1.751, 9.887, 13.589], [4.7, 5.367, 11.604], [0.288, 6.94, 11.819], [7.466, 2.953, 16.87], [5.159, 6.233, 15.124], [3.345, 7.425, 15.63], [4.165, 2.967, 11.446]]}, "run_times": ["melt and quench of 2 cells with the learned potential PET-MAD, 64 runs (164 atoms): 2,312 to 5,777 s each on 4 vCPUs (AMD EPYC, Intel Xeon).", "r²SCAN relaxation in VASP, 128 runs (164 atoms): 1,114 to 4,416 s each on 16 vCPUs (AMD EPYC, Intel Xeon).", "HSE06 single point in VASP, 4 runs (164 atoms): 1,417 to 2,151 s each on 16 vCPUs (AMD EPYC)."]}